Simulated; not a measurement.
{"formula": "Cr2Te3", "space_group": "P-31c", "property": "optical response and colour of a metal", "method": {"name": "r²SCAN", "program": "dft", "known_error": "In our tests on 21 metals, its reflectance near 633 nm missed the measured one by 4 percentage points in the median, but by 19 to 28 in copper, TiN and AuAl₂, and in an earlier test by 38 in VN."}, "notes": ["The spectrum is that of independent particles, without local fields or spin–orbit coupling. The free electrons' damping isn't calculated, but taken as 0.1 eV. The transitions between bands are smeared by 0.1 eV, and their lifetimes, which would smooth peaks and dips, are left out.", "A reflectance is a flat surface's at normal incidence, and the colour is that of its mirror reflection in daylight. They and ε are means over polarisations. The film is free-standing and has that mean ε, and the sunlight is AM1.5G. The sphere is far smaller than the wavelength, and a value for a range is a mean over photon energy.", "These are the figures of the magnetic order that is given, and can change much with that order. The plasma energy and colour can be far off if the moments are false.", "The lowest plasmon is taken as the first energy at which ε₁ rises through zero with an ε₂ under 2, or under 5 if that zero is sharp. The strongest peak of energy loss can lie far higher. Over 8 eV ε₁ often grazes zero, so the plasmon can be many eV wide, and another zero could have counted. Its energy hasn't been tested against measurement.", "The remaining notes are on the crystal's structure and ground state.", "r²SCAN can give a metal moments that are too large, or that the real one lacks, and can choose the wrong order.", "r²SCAN's large moments on Cr made several metals' volumes over 5% too large in our tests."], "caution": "The crystal's structure or ground state is in some doubt; see the notes after the results.", "values": {"unscreened_plasma_energy_of_free_electrons_eV": 1.73, "least_unscreened_plasma_energy_over_polarisations_eV": 1.56, "polarisation_of_plasmon_and_onset": "along c", "lowest_plasmon_eV": 17.88, "interband_onset_eV": null, "reflectance_percent": {"450 nm": 36, "550 nm": 37, "633 nm": 37, "650 nm": 36}, "permittivity_at_633_nm": {"ε1": 7.2, "ε2": 10}, "interband_ε2": {"0.5 eV": 28, "0.75 eV": 19, "1 eV": 16, "1.25 eV": 13, "1.5 eV": 11, "2 eV": 10, "3 eV": 10, "5 eV": 6.9}, "colour_CIELAB": {"L*": 67, "a*": -1, "b*": 1, "C*": 1}, "sunlight_absorbed_by_an_opaque_piece_percent": 60, "daylight_through_a_10_nm_film_percent": 39, "width_of_hyperbolic_range_eV": 0.0, "absorption_of_a_small_sphere_in_water_um2_per_um3": {"400 to 700 nm": 14, "700 to 1350 nm": 7.1}, "mean_interband_ε2_from_800_to_2500_nm": 16}, "structure": {"cell": {"a": 6.898, "c": 12.491}, "sites": [["Cr", "2b", 0, 0, 0], ["Cr", "2c", "1/3", "2/3", 0.25], ["Cr", "4f", "1/3", "2/3", -0.0086], ["Te", "12i", -0.0079, 0.3289, 0.6208]], "relaxed_in": "r²SCAN", "starting_structure": "a measured one from the Crystallography Open Database"}, "ground_state": {"method": "r²SCAN", "program": "dft", "energy_above_hull_meV_per_atom": 0, "magnetic_order": "ferromagnetic"}, "notes_on_the_results": {"notes": ["The free electrons' plasma energy is 1.73 eV (1.6 across c and 2.0 along c). The plasmon is given for light polarised along c, where the crystal conducts best. That polarisation's ε₁ first rises through zero at 0.37 eV, but with an ε₂ of 30 that is too damped to count as a plasmon. The lowest zero that is sharp, or has little loss, is the plasmon at 17.88 eV.", "For light polarised along c, the ε₂ of the transitions between bands is already over 1 at 0.3 eV, the lowest energy that is looked at, so no onset is given. A clear window, in which it stays under 1 just above the plasmon, is looked for only where the plasmon lies under 5 eV.", "The absorption of a small sphere of it in water has no strong, clear peak between 0.5 and 5 eV, but rises to 64 μm² per μm³ by 5 eV. The sphere's plasmon needs ε₁ near −3.5 and a small ε₂.", "From 4.44 eV to 4.94 eV, ε₁ is negative for one polarisation and positive for another, and that is the widest of several such stretches. But to count as hyperbolic it has to be larger in size than ε₂ in both, and no such range is 0.05 eV wide. Within that stretch it comes nearest at 4.65 eV, where ε is 0.40 + 7.9i across c and −0.39 + 7.8i along c.", "The remaining notes are on the crystal's structure and ground state.", "Its volume ends 6% larger than in the measured structure from which it began, which is beyond the usual error."]}, "run_times": {"this_property": ["r²SCAN single point with independent-particle optics (20 atoms, 196 k-points, 182 empty bands, spin-polarised): 7.9 h on 16 vCPUs (AMD EPYC)."]}}